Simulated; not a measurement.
{"material": "Sn(100) on SrHfO₃(001) (orthorhombic perovskite structure)", "family": "metal films on oxides and halides", "design": {"metal": "Sn(100)", "substrate": "SrHfO3(001)"}, "interface": "Sn(100) on SrHfO₃(001) (orthorhombic perovskite structure)", "metal_structure": "β-tin", "model": "A clean film on a clean face, at 0 K. It is strained to a common cell with at least six of its atoms to a layer, and never to a smaller one or a multiple of that, even where the two lattices match, so it usually meets the face at many different sites. The work of adhesion is the work to part them, or twice the metal's surface energy if that is less. The contact angle follows from it by the Young–Dupré equation.", "method": "r²SCAN+rVV10 with PAW at 450 eV, in the DFT code. The learned potential PET-MAD searched for the face's reconstruction and the film's placing, and DFT relaxed the lowest that it found, with the ceramic's lower half held and the film's outer layers rigid. There is no dipole correction. Each material's crystal and surface energy, and an insulator's band edges, were calculated once beforehand, and aren't among this design's timed runs.", "check_against_measurements": {"summary": "The work of adhesion was compared with published wetting, mostly read at second hand (Harding 1970, Ogino 1973, Li 1992, Gladkikh 2015, and others). Nearly all is of liquid drops, whose works were divided by 0.78, the median ratio of the liquids' measured tensions to the calculated surface energies. On 46 pairs, changes were 0.73 J/m² off, against 0.84 for predicting none, but changes of substrate alone were no better than predicting none, and Fe, Co and Ni on silica came out about 1 J/m² too low. So the least change is supported only for a change of metal. A single contact angle, fitted to all pairs, does better, at 0.60. Pairs that reacted in the laboratory were left out, though some are allowed here, such as Ti on MgO. The angle was not scored, and the height and the barrier are unchecked. Three pairs that were found later, on Y₂O₃ and BaTiO₃, were missed by 0.4 to 0.6 J/m², and leave those figures nearly as they are. Only 16 of the listed crystals were compared, so the rest are unchecked, as are films of Sb, Bi and compounds.", "properties": {"work of adhesion": {"bar": "missed, with an error in a change of 0.73 J/m² where at most 0.45 was allowed, and 73% of signs right where 80% were needed", "least_change_taken_as_resolved": "0.8 J/m²"}}, "failed": {"a work of adhesion's change between two substrates": "an error in a change of 0.68 J/m², against a bar of 0.45 and 0.60 for predicting no change"}}, "work_of_adhesion_J_per_m2": 0.86, "work_to_part_J_per_m2": 0.86, "work_to_part_before_sides_relax_J_per_m2": 1.18, "work_to_part_by_PET_MAD_J_per_m2": 0.58, "contact_angle_degrees": 63, "metal_surface_energy_J_per_m2": 0.59, "ceramic_surface_energy_mean_of_both_faces_J_per_m2": 1.63, "first_layer_above_highest_ceramic_atom_angstrom": 2.09, "first_layer_to_nearest_ceramic_atom": {"Sn–O": {"least_angstrom": 2.19, "mean_angstrom": 2.97}, "Sn–Sr": {"least_angstrom": 3.43, "mean_angstrom": 3.62}, "Sn–Hf": {"least_angstrom": 3.39, "mean_angstrom": 3.76}}, "in_the_top_angstrom_of_a_cell_of_the_bare_face": "4 O, 2 Sr and 2 Hf", "area_angstrom2": 94.1, "film_principal_strains": [0.0319, -0.0147], "angle_as_laid_between_film_shortest_in_plane_bond_and_face_shortest_repeat_degrees": 15.7, "k_mesh": [5, 2, 1], "electron_barrier_with_HSE06_edges_eV": 1.86, "ceramic_HSE06_gap_on_its_mesh_eV": 5.88, "barrier_range_over_the_middle_atoms_eV": 0.49, "barrier_definition": "The bulk's HSE06 conduction edge, lined up on the electrostatic potential at the slab's middle atoms, less the slab's r²SCAN+rVV10 Fermi level. The range is the span of those atoms' line-ups. That span is between single sites of a thin, relaxed slab, and isn't the mean's error. In 173 test designs the innermost atoms alone moved the mean by at most about 0.25 eV.", "bulk_HSE06_and_r2SCAN_edges_seconds_on_16_CPUs": 79, "crystals": ["SrHfO₃ is indexed in Pnma, with a = 5.781 Å, b = 8.139 Å, c = 5.754 Å, as DFT relaxed it. It started from the Materials Project's entry mp-3378, which PET-MAD relaxed first."], "structure_relaxed_by_PET_MAD": {"cell_angstrom": [[5.781, 0.0, 0.0], [0.0, 16.279, 0.0], [0.0, 0.0, 32.629]], "elements": ["O", "O", "O", "O", "O", "O", "Sr", "Sr", "Hf", "Hf", "Hf", "Hf", "Sr", "Sr", "O", "O", "O", "O", "O", "O", "O", "O", "O", "O", "O", "O", "Sr", "Sr", "Hf", "Hf", "Hf", "Hf", "Sr", "Sr", "O", "O", "O", "O", "O", "O", "O", "O", "O", "O", "O", "O", "Sr", "Sr", "Hf", "Hf", "Hf", "Hf", "Sr", "Sr", "O", "O", "O", "O", "O", "O", "O", "O", "O", "O", "O", "O", "Sr", "Sr", "Hf", "Hf", "Hf", "Hf", "Sr", "Sr", "O", "O", "O", "O", "O", "O", "Sn", "Sn", "Sn", "Sn", "Sn", "Sn", "Sn", "Sn", "Sn", "Sn", "Sn", "Sn", "Sn", "Sn", "Sn", "Sn", "Sn", "Sn", "Sn", "Sn", "Sn", "Sn", "Sn", "Sn", "Sn", "Sn", "Sn", "Sn", "Sn", "Sn", "Sn", "Sn", "Sn", "Sn", "Sn", "Sn", "Sn", "Sn", "Sn", "Sn"], "positions_angstrom": [[3.882, 8.093, 5.5], [3.882, 16.233, 5.5], [3.882, 4.115, 5.5], [3.882, 12.255, 5.5], [0.201, 2.034, 6.038], [0.201, 10.174, 6.038], [2.731, 6.104, 6.349], [2.731, 14.244, 6.349], [5.54, 0.048, 6.476], [5.54, 8.187, 6.476], [5.539, 4.021, 6.476], [5.539, 12.161, 6.476], [2.749, 2.035, 6.189], [2.749, 10.174, 6.189], [0.145, 6.104, 6.472], [0.145, 14.243, 6.472], [1.655, 3.899, 7.608], [1.655, 12.039, 7.608], [1.655, 0.17, 7.608], [1.655, 8.309, 7.608], [4.643, 0.25, 8.194], [4.643, 8.389, 8.194], [4.643, 3.819, 8.194], [4.643, 11.958, 8.194], [3.046, 6.104, 8.876], [3.046, 14.244, 8.876], [0.161, 2.034, 9.342], [0.161, 10.174, 9.342], [2.835, 16.262, 9.261], [2.835, 8.123, 9.261], [2.835, 4.086, 9.261], [2.835, 12.225, 9.261], [5.63, 6.104, 9.324], [5.63, 14.243, 9.324], [2.79, 2.035, 9.632], [2.79, 10.174, 9.632], [1.257, 4.371, 10.546], [1.257, 12.51, 10.546], [1.257, 7.838, 10.546], [1.257, 15.977, 10.546], [4.131, 7.903, 10.976], [4.129, 16.057, 11.003], [4.134, 4.288, 10.994], [4.128, 12.44, 10.981], [5.802, 2.03, 11.88], [5.755, 10.174, 11.868], [2.731, 6.106, 12.118], [2.727, 14.243, 12.112], [5.752, 16.275, 12.225], [5.752, 8.123, 12.205], [5.756, 4.075, 12.225], [5.749, 12.213, 12.196], [2.982, 2.036, 12.142], [3.007, 10.157, 12.127], [0.08, 6.1, 12.558], [0.084, 14.242, 12.535], [1.811, 3.943, 13.276], [1.792, 12.042, 13.293], [1.798, 0.107, 13.317], [1.78, 8.306, 13.298], [4.7, 0.218, 14.013], [4.663, 8.332, 13.934], [4.687, 3.825, 13.986], [4.69, 12.018, 13.956], [3.099, 6.114, 14.741], [3.112, 14.224, 14.733], [5.862, 2.049, 15.435], [5.729, 10.149, 15.317], [2.832, 0.002, 14.984], [2.818, 8.155, 14.971], [2.826, 4.065, 14.961], [2.823, 12.181, 14.949], [5.632, 6.144, 15.095], [5.69, 14.203, 15.037], [2.762, 2.03, 15.164], [3.014, 10.174, 15.177], [1.164, 4.306, 16.08], [1.175, 12.284, 16.106], [1.148, 8.062, 16.094], [1.23, 15.984, 16.186], [9.865, 17.511, 18.288], [9.906, 20.584, 18.132], [9.896, 24.244, 18.08], [9.874, 27.27, 18.37], [9.868, 30.468, 18.174], [7.01, 18.198, 18.965], [7.021, 21.152, 18.15], [7.003, 24.184, 18.254], [7.001, 28.32, 18.236], [7.011, 31.511, 18.192], [7.002, 16.014, 21.312], [6.988, 19.647, 21.452], [6.989, 22.715, 21.319], [7.001, 25.915, 21.28], [7.006, 29.164, 21.317], [9.898, 17.044, 21.213], [9.878, 20.441, 21.092], [9.876, 23.642, 21.028], [9.894, 26.85, 21.233], [9.897, 30.157, 21.096], [9.888, 17.83, 24.195], [9.888, 21.086, 24.195], [9.888, 24.342, 24.195], [9.888, 27.597, 24.195], [9.888, 30.853, 24.195], [6.998, 18.644, 24.195], [6.998, 21.9, 24.195], [6.998, 25.156, 24.195], [6.998, 28.411, 24.195], [6.998, 31.667, 24.195], [6.998, 16.202, 27.129], [6.998, 19.458, 27.129], [6.998, 22.714, 27.129], [6.998, 25.969, 27.129], [6.998, 29.225, 27.129], [9.889, 17.016, 27.129], [9.889, 20.272, 27.129], [9.889, 23.528, 27.129], [9.889, 26.783, 27.129], [9.889, 30.039, 27.129]]}, "structure_relaxed_by_DFT": {"cell_angstrom": [[5.781, 0.0, 0.0], [0.0, 16.279, 0.0], [0.0, 0.0, 32.629]], "elements": ["O", "O", "O", "O", "O", "O", "Sr", "Sr", "Hf", "Hf", "Hf", "Hf", "Sr", "Sr", "O", "O", "O", "O", "O", "O", "O", "O", "O", "O", "O", "O", "Sr", "Sr", "Hf", "Hf", "Hf", "Hf", "Sr", "Sr", "O", "O", "O", "O", "O", "O", "O", "O", "O", "O", "O", "O", "Sr", "Sr", "Hf", "Hf", "Hf", "Hf", "Sr", "Sr", "O", "O", "O", "O", "O", "O", "O", "O", "O", "O", "O", "O", "Sr", "Sr", "Hf", "Hf", "Hf", "Hf", "Sr", "Sr", "O", "O", "O", "O", "O", "O", "Sn", "Sn", "Sn", "Sn", "Sn", "Sn", "Sn", "Sn", "Sn", "Sn", "Sn", "Sn", "Sn", "Sn", "Sn", "Sn", "Sn", "Sn", "Sn", "Sn", "Sn", "Sn", "Sn", "Sn", "Sn", "Sn", "Sn", "Sn", "Sn", "Sn", "Sn", "Sn", "Sn", "Sn", "Sn", "Sn", "Sn", "Sn", "Sn", "Sn"], "positions_angstrom": [[3.882, 8.093, 5.5], [3.882, 16.233, 5.5], [3.882, 4.115, 5.5], [3.882, 12.255, 5.5], [0.201, 2.034, 6.038], [0.201, 10.174, 6.038], [2.731, 6.104, 6.349], [2.731, 14.244, 6.349], [5.54, 0.048, 6.476], [5.54, 8.187, 6.476], [5.539, 4.021, 6.476], [5.539, 12.161, 6.476], [2.749, 2.035, 6.189], [2.749, 10.174, 6.189], [0.145, 6.104, 6.472], [0.145, 14.243, 6.472], [1.655, 3.899, 7.608], [1.655, 12.039, 7.608], [1.655, 0.17, 7.608], [1.655, 8.309, 7.608], [4.643, 0.25, 8.194], [4.643, 8.389, 8.194], [4.643, 3.819, 8.194], [4.643, 11.958, 8.194], [3.046, 6.104, 8.876], [3.046, 14.244, 8.876], [0.161, 2.034, 9.342], [0.161, 10.174, 9.342], [2.835, 16.262, 9.261], [2.835, 8.123, 9.261], [2.835, 4.086, 9.261], [2.835, 12.225, 9.261], [5.63, 6.104, 9.324], [5.63, 14.243, 9.324], [2.79, 2.035, 9.632], [2.79, 10.174, 9.632], [1.257, 4.371, 10.546], [1.257, 12.51, 10.546], [1.257, 7.838, 10.546], [1.257, 15.977, 10.546], [4.131, 7.9, 10.944], [4.128, 16.049, 10.97], [4.134, 4.304, 10.959], [4.126, 12.451, 10.951], [5.779, 2.033, 11.849], [5.736, 10.178, 11.843], [2.725, 6.109, 12.107], [2.726, 14.247, 12.109], [5.75, 16.28, 12.212], [5.747, 8.124, 12.194], [5.751, 4.08, 12.215], [5.744, 12.219, 12.186], [3.004, 2.042, 12.164], [3.028, 10.163, 12.148], [0.061, 6.105, 12.533], [0.067, 14.247, 12.504], [1.797, 3.953, 13.246], [1.774, 12.051, 13.279], [1.783, 0.112, 13.293], [1.771, 8.311, 13.265], [4.69, 0.227, 13.979], [4.654, 8.341, 13.902], [4.674, 3.828, 13.95], [4.677, 12.029, 13.926], [3.086, 6.123, 14.702], [3.108, 14.233, 14.707], [5.863, 2.058, 15.391], [5.737, 10.164, 15.255], [2.813, 0.011, 14.961], [2.792, 8.158, 14.943], [2.8, 4.078, 14.938], [2.799, 12.193, 14.934], [5.62, 6.149, 15.08], [5.677, 14.216, 15.011], [2.751, 2.041, 15.088], [3.002, 10.179, 15.106], [1.162, 4.314, 16.051], [1.163, 12.301, 16.078], [1.131, 8.097, 16.045], [1.22, 15.996, 16.145], [9.812, 17.474, 18.156], [9.884, 20.62, 18.053], [9.856, 24.022, 18.049], [9.834, 27.174, 18.231], [9.868, 30.465, 18.151], [6.965, 18.179, 18.862], [7.0, 21.213, 18.185], [6.965, 24.38, 18.266], [6.964, 28.124, 18.236], [7.007, 31.411, 18.162], [7.001, 16.054, 21.169], [6.978, 19.704, 21.32], [6.961, 22.777, 21.204], [6.978, 26.022, 21.123], [6.997, 29.213, 21.165], [9.894, 17.004, 21.048], [9.868, 20.361, 20.973], [9.852, 23.561, 20.954], [9.869, 26.781, 21.082], [9.89, 30.085, 21.022], [9.874, 17.812, 24.041], [9.874, 21.068, 24.041], [9.874, 24.323, 24.041], [9.874, 27.579, 24.041], [9.874, 30.835, 24.041], [6.983, 18.626, 24.041], [6.983, 21.882, 24.041], [6.983, 25.137, 24.041], [6.983, 28.393, 24.041], [6.983, 31.649, 24.041], [6.983, 16.184, 26.975], [6.983, 19.44, 26.975], [6.983, 22.696, 26.975], [6.983, 25.951, 26.975], [6.983, 29.207, 26.975], [9.874, 16.998, 26.975], [9.874, 20.254, 26.975], [9.874, 23.51, 26.975], [9.874, 26.765, 26.975], [9.874, 30.021, 26.975]]}, "run_times": ["search of a film's placings with PET-MAD (120 atoms): 138 s on 16 vCPUs (AMD EPYC).", "r²SCAN+rVV10 relaxation of a slab, 5 runs (40 to 120 atoms): 134 to 979 s each on 16 vCPUs (AMD EPYC).", "r²SCAN+rVV10 levels of a slab (120 atoms): 241 s on 16 vCPUs (Intel Xeon)."]}